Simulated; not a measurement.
{"formula": "Ba2Au5Ga2", "space_group": "P4/mmm", "property": "electric field gradients and quadrupole couplings", "method": {"name": "r²SCAN", "program": "dft", "known_error": "These runs use's own PAW data, which differ from the ground state's."}, "notes": ["The gradients are for atoms at rest. Vzz is the tensor's principal value of largest size. A coupling is the size of eQVzz/h, for the isotope's tabulated quadrupole moment Q (Stone, IAEA, INDC(NDS)-0833, 2021). A site's number counts its element's sites in the structure's order.", "Spin–orbit coupling is left out, which can move the gradients at and beside Au. In our tests it moved some heavy elements' by next to nothing, and Bi's in Bi₂Se₃ by over half."], "caution": "Some of these results are doubtful; see the notes after them.", "values": {"sites": {"Ba1": {"Vzz_1e21_V_per_m2": 3.07, "asymmetry": 0.0, "isotope": "137Ba", "quadrupole_coupling_size_MHz": 17.5, "highest_NQR_line_MHz": 8.76}, "Ba2": {"Vzz_1e21_V_per_m2": -2.02, "asymmetry": 0.0, "isotope": "137Ba", "quadrupole_coupling_size_MHz": 11.6, "highest_NQR_line_MHz": 5.78}, "Au1": {"Vzz_1e21_V_per_m2": -13.5, "asymmetry": 0.0, "Vzz_axis": "along c (towards a neighbouring Ga)", "isotope": "197Au", "quadrupole_coupling_size_MHz": 178, "highest_NQR_line_MHz": 89.0}, "Au2": {"Vzz_1e21_V_per_m2": -30.8, "asymmetry": 0.1, "Vzz_axis": "at right angles to c", "isotope": "197Au", "quadrupole_coupling_size_MHz": 407, "highest_NQR_line_MHz": 204}, "Ga": {"Vzz_1e21_V_per_m2": 6.61, "asymmetry": 0.0, "isotope": "69Ga", "quadrupole_coupling_size_MHz": 27.3, "highest_NQR_line_MHz": 13.7}}}, "structure": {"cell": {"a": 4.978, "c": 8.89}, "sites": [["Ba", "1a", 0, 0, 0], ["Ba", "1b", 0, 0, 0.5], ["Au", "1c", 0.5, 0.5, 0], ["Au", "4i", 0, 0.5, 0.2462], ["Ga", "2h", 0.5, 0.5, 0.3215]], "relaxed_in": "r²SCAN", "starting_structure": "a calculated one from the Alexandria database"}, "ground_state": {"method": "r²SCAN", "program": "dft", "energy_above_hull_meV_per_atom": 108, "magnetic_order": "none"}, "notes_on_the_results": {"notes": ["By Löwdin's projections in the DFT code, Au1's d orbitals hold 9.74 electrons, and dxy + dx²−y² − (dxz + dyz)/2 − dz² is +0.03, with z along the axis of Vzz; Au2's d orbitals hold 9.68 electrons, and dxy + dx²−y² − (dxz + dyz)/2 − dz² is +0.07, with z along the axis of Vzz. These counts move charge from anions to cations, so they compare only between sites with like neighbours, and to about 0.03 electron. A positive imbalance makes Vzz more positive, but uneven p orbitals, which aren't counted, often outweigh it.", "The gradient at Au1 and Au2 is less sure than the known error says. Those of linear gold(I) were 11 to 38% too small, and those of square-planar gold(III) up to 1.9 mm/s off, most of all where the measured one is near zero.", "At Ba1, Ba2 and Ga, a coarser mesh of k-points may change the gradient by up to a quarter, or by 0.04 × 10²¹ V/m² where it is small."]}, "run_times": {"this_property": ["r²SCAN single point with electric field gradients (9 atoms, 1,728 k-points): 2.9 min on 4 vCPUs (Intel Xeon).", "r²SCAN single point with electric field gradients on a coarser k-mesh as a check (9 atoms, 810 k-points): 23 s on 4 vCPUs (Intel Xeon).", "r²SCAN single point (9 atoms, 384 k-points): 16 s on 4 vCPUs (AMD EPYC).", "Together these used 14 vCPU-minutes."]}}